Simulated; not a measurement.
{"molecule": "Mo(iPr)Cl5", "what": "The cross section and rate for the ionisation of pentachloro(isopropyl)molybdenum by electrons, with its polarisability, in the gas", "formula": "C3H7Cl5Mo", "ligands": {"iPr": "isopropyl"}, "about": "Each species is calculated as one molecule in vacuum, in its lowest form found. Molecules are chosen to fill series, and some have never been made.", "note": "Mo(iPr)Cl5 has 1 further Mo–H contact at a bonding distance (2.03 Å).", "series": ["The ions of MoCl5X, in the gas"], "method": {"structure": "The lowest form found of the neutral, a singlet, from starts that the learned potential OrbMol-v2 proposed. It was relaxed in ωB97X-D3(BJ), in PySCF.", "cross_section": "The binary-encounter-Bethe (BEB) model of Kim and Rudd (Phys. Rev. A 50, 3954), a formula with no fitted constant, on the binding and kinetic energies of Hartree–Fock orbitals from PySCF 2.15.1. Those are in def2-TZVP. The level with the largest share (81%) of the orbital that ωB97X-D3(BJ)'s ion lacks is moved to ωB97M-V's vertical ionisation energy, as is any that lies above that, and the others keep Hartree–Fock's energies, which are often too deep. The rates depend strongly on those levels, so they're rougher than the peak. It's the total over all the ions that a collision gives, but leaves out excitation followed by autoionisation. Orbitals of like energies are listed together. Atoms beyond Ne have that basis uncontracted, and SBKJC core potentials, after Huo and Kim (Chem. Phys. Lett. 319, 576). Ionisation from those cores is left out.", "on_G₀W₀'s_levels": "The same sum, on ωB97X-D3(BJ)'s orbitals in that basis, with their binding energies from PySCF's G₀W₀ (density-fitted, by analytic continuation), and with no level moved. Each estimates a band of the photoelectron spectrum, without spin–orbit coupling, though beyond about 20 eV a real band often breaks up into satellites. Levels that DFT puts deeper than 40 eV only keep DFT's energies, and are marked so. A level's make-up is Löwdin's, in the free atoms' orbitals.", "dipole_and_polarisability": "ωB97M-V without its VV10 term, in PySCF, with all electrons in x2c-TZVPPall and diffuse functions. The polarisability is the electronic part alone, from the dipole in small static fields."}, "checks_against_measurements": ["On 1 measured peak cross section of a transition metal's compound, BEB on Hartree–Fock's levels is off by 0.30 Å² (2.0%), but that is too few to judge. BEB on G₀W₀'s levels is off by 9.7%.", "The rates, and the cross sections away from the peak, aren't checked.", "On 23 measured first photoelectron bands of transition metals' compounds (mostly closed shells), G₀W₀ is off by a mean of 0.25 eV (2.6%) and at most 0.7 eV, which passes the limit of 5% that was set beforehand. Their deeper levels aren't checked.", "On 16 measured polarisabilities (of hydrides, halides, three metallocenes and OsO4), ωB97M-V is off by a mean of 0.31 Å³ (3.6%), which passes the limit of 6% that was set beforehand, as do its trends. It had no case like this one, so this counts as unchecked."], "vertical_ionisation_energy_eV": {"ωB97M-V": 9.6, "PBE0-D3(BJ)": 9.24, "r²SCAN-D4": 8.98, "B2GP-PLYP-D3(BJ)": 9.52}, "Hartree–Fock_orbitals_[binding_eV,kinetic_eV,electrons]": [[10.7, 32.1, 2, "moved to the ionisation energy"], [11.4, 32.3, 2], [11.5, 26.9, 2], [11.9, 25.0, 4], [12.2, 25.2, 4], [13.0, 25.0, 2], [13.5, 25.5, 2], [13.9, 26.6, 2], [14.4, 24.5, 2], [14.7, 27.3, 6], [14.9, 27.4, 2], [15.7, 27.7, 2], [16.0, 30.9, 2], [16.4, 29.4, 2], [16.9, 26.2, 2], [17.6, 30.0, 2], [18.3, 25.3, 2], [19.4, 26.2, 2], [23.5, 34.0, 2], [27.5, 34.5, 2], [28.7, 16.3, 4], [29.6, 16.1, 4], [30.2, 19.3, 2], [31.4, 31.5, 2], [55.7, 50.7, 6], [87.4, 33.4, 2], [307.8, 435.9, 6]], "BEB_cross_section_Å²": {"10 eV": 0.0566, "12 eV": 0.492, "15 eV": 3.06, "20 eV": 9.23, "30 eV": 18.0, "50 eV": 25.3, "70 eV": 26.8, "100 eV": 26.0, "200 eV": 20.5, "500 eV": 11.9, "1000 eV": 7.19}, "its_peak": {"eV": 74, "Å²": 26.8}, "BEB_rate_coefficient_for_Maxwellian_electrons_m³_per_s": {"kT = 2 eV": {"value": 4.7e-16, "with_the_methods'_highest_and_lowest_ionisation_energies": [4.7e-16, 5.4e-16]}, "kT = 3 eV": {"value": 4.4e-15, "with_the_methods'_highest_and_lowest_ionisation_energies": [4.4e-15, 4.8e-15]}, "kT = 5 eV": {"value": 3.2e-14, "with_the_methods'_highest_and_lowest_ionisation_energies": [3.2e-14, 3.3e-14]}, "kT = 10 eV": {"value": 1.8e-13, "with_the_methods'_highest_and_lowest_ionisation_energies": [1.8e-13, 1.8e-13]}}, "on_G₀W₀'s_levels": {"G₀W₀_levels_[binding_eV,kinetic_eV,electrons,make-up]": [[9.6, 33.0, 2, "75% Cl 3p"], [10.3, 32.7, 2, "69% Cl 3p"], [10.5, 26.3, 2, "98% Cl 3p"], [10.9, 25.2, 4, "96% Cl 3p"], [11.2, 25.8, 4, "96% Cl 3p"], [11.9, 25.8, 2, "87% Cl 3p"], [12.3, 26.5, 2, "75% Cl 3p"], [12.7, 27.6, 2, "82% Cl 3p"], [13.2, 30.9, 2, "38% C 2p, 37% Cl 3p"], [13.4, 27.3, 8, "61% Cl 3p"], [14.0, 28.3, 4, "38% Cl 3p, 27% C 2p"], [14.7, 29.7, 2, "55% Cl 3p, 24% Mo 4d"], [15.0, 26.6, 2, "37% C 2p, 24% Cl 3p"], [15.7, 29.9, 2, "63% C 2p, 21% H 1s"], [16.4, 26.0, 2, "54% C 2p, 24% H 1s"], [17.2, 26.0, 2, "63% C 2p, 23% H 1s"], [20.3, 34.4, 2, "31% H 1s, 31% C 2s"], [23.6, 35.5, 2, "46% C 2s, 29% H 1s"], [24.0, 16.2, 4, "89% Cl 3s"], [24.8, 16.8, 4, "88% Cl 3s"], [25.3, 23.9, 2, "58% Cl 3s, 22% C 2s"], [26.3, 26.2, 2, "36% C 2s, 30% Cl 3s"], [49.4, 50.5, 6, "98% Mo 4p", "DFT's"], [76.7, 33.5, 2, "97% Mo 4s", "DFT's"], [281.2, 435.5, 6, "99% C 1s", "DFT's"]], "BEB_cross_section_Å²": {"10 eV": 0.0481, "12 eV": 1.22, "15 eV": 5.23, "20 eV": 12.9, "30 eV": 23.0, "50 eV": 30.7, "70 eV": 31.9, "100 eV": 30.5, "200 eV": 23.6, "500 eV": 13.6, "1000 eV": 8.14}, "its_peak": {"eV": 68, "Å²": 31.9}, "BEB_rate_coefficient_for_Maxwellian_electrons_m³_per_s": {"kT = 2 eV": 7.9e-16, "kT = 3 eV": 6.8e-15, "kT = 5 eV": 4.5e-14, "kT = 10 eV": 2.3e-13}, "agreement": "Its first level, at 9.65 eV, is within 1% of ωB97M-V's vertical ionisation energy. Its peak is 19% above that on Hartree–Fock's levels, and its rate at kT = 3 eV is 55% above theirs."}, "in_ωB97M-V": {"dipole_moment_D": 5.2, "mean_polarisability_Å³": 24.7}, "atoms_in_ωB97X-D3(BJ)_Å": "Mo 0.000 0.000 0.000; C -2.356 -1.238 -1.986; C -0.883 -1.203 -1.674; C 0.000 -0.333 -2.493; H -2.497 -1.916 -2.846; H -2.756 -0.252 -2.255; H -2.926 -1.648 -1.143; H -0.484 -2.203 -1.491; H -0.558 0.329 -3.169; H 0.814 -0.886 -2.983; H 0.613 0.423 -1.893; Cl -1.369 -1.649 0.985; Cl 1.703 -1.479 -0.225; Cl 1.602 1.703 -0.284; Cl 0.120 0.563 2.171; Cl -1.612 1.456 -0.581", "run_times": ["ωB97X-D3(BJ) relaxations of a neutral species, with its vibrations, and its single points in four functionals and with spin–orbit coupling, and its ions at that structure, its Hartree–Fock orbitals and its dipole in small fields, in PySCF (16 atoms): 1,936 s on 16 vCPUs (Intel Xeon).", "ωB97X-D3(BJ) single points of a neutral and its cation, with the neutral's Hartree–Fock orbitals and G0W0 levels, in PySCF (16 atoms): 427 s on 16 vCPUs (AMD EPYC)."]}